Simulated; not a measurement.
{"formula": "Ag4MgMo2Te8O24", "space_group": "P1", "property": "relaxed structure and formation energy", "method": {"name": "r²SCAN+U (U = 2.7 eV on Mo)", "program": "our DFT code", "known_error": "On oxides and halides with a U in our tests, it missed measured formation enthalpies by 0.03 eV per atom and volumes by 1% on average. Its competing phases and elements may have used any of our builds. Put on one zero, their energies agreed within 0.13 meV per atom in nine of ten, but about one magnetic run in fifty ended in another state."}, "notes": ["DFT took every step of the relaxation. No distortion of lower symmetry was looked for, except any that an order of spins or orbitals brings, so the crystal may be unstable against one.", "The values with spin–orbit coupling rest on a further run, with no atom moved and the spins started along c. All the others leave it out. In our tests on six compounds, our DFT code and VASP differed by 0.01 eV per atom on average in the coupling's effect on the formation energy.", "The hull is built from a list of measured and predicted phases of these elements, in the same method. Most of those were relaxed by a learned potential and then loosely by DFT, which in a few left the potential's cell as it was.", "The energies of the metals with a U, and of O₂, F₂ and Cl₂, each have a shift that is fitted to measured formation enthalpies.", "A label such as Ag1 counts that element's sites, in the structure's order.", "The gap in r²SCAN+U may be too narrow, but a U on Mo or W can also open a gap in a crystal that is really a metal.", "r²SCAN+U can choose the wrong magnetic order, or give one to a crystal that really has none.", "A U can give moments to a compound with one d electron that really has none, as it does the metal SrVO₃, and VO₂, whose ions really pair."], "caution": "Some of these results are doubtful; see the notes after them.", "values": {"formation_energy_eV_per_atom": -1.245, "energy_above_hull_meV_per_atom": 60, "band_gap_eV": 1.94, "gap_is_direct": true, "least_direct_gap_eV": 1.94, "density_g_per_cm3": 5.99, "volume_Å3_per_atom": 14.59, "magnetic_order": "ferrimagnetic", "kind_of_order_is_decided_in_this_method": false, "net_moment_μB_per_formula_unit": 0.0, "formation_energy_with_spin_orbit_eV_per_atom": -1.233, "band_gap_with_spin_orbit_eV": 1.93, "dimensions_of_bonding": 3, "is_polar": true, "nearest_neighbours_Å": {"Mo–O": 1.71, "Te–O": 1.84, "Mg–O": 2.06, "Ag–O": 2.21}, "neighbours": {"Ag1": "6 O at 2.42 to 2.63 Å and 2 Ag at 3.00 and 3.19 Å", "Ag2": "7 O at 2.34 to 2.76 Å [1 more O at 3.21 Å]", "Ag3": "6 O (5 at 2.33 to 2.45 and 1 at 2.93 Å) and 3 Ag (1 at 2.78, 1 at 3.00 and 1 at 3.19 Å) [2 more O at 3.39 to 3.40 Å]", "Ag4": "5 O at 2.21 to 2.88 Å and 1 Ag at 2.78 Å [1 more O at 3.28 Å]", "Mg": "6 O at 2.06 to 2.41 Å", "Mo1 and Mo2": "6 O (1 at 1.71 to 1.73 and 5 at 1.96 to 2.15 Å) [MoO₆ octahedron, uneven bonds, angles 77 to 100°]", "Te1, Te2, Te5 and Te6": "4 O (3 at 1.84 to 2.01 and 1 at 2.41 to 2.48 Å) [TeO₃ trigonal pyramid]", "Te3": "3 O (1 at 1.86, 1 at 1.87 and 1 at 1.92 Å) [TeO₃ trigonal pyramid]", "Te4": "3 O (1 at 1.87, 1 at 1.93 and 1 at 1.95 Å) [TeO₃ trigonal pyramid]", "Te7": "4 O at 1.88 to 2.14 Å", "Te8": "4 O (3 at 1.86 to 1.98 and 1 at 2.35 Å)", "O1 and O17": "2 Te at 1.92 to 2.14 Å (132 to 133° apart) and 2 Ag at 2.40 to 2.76 Å", "O2": "1 Mo at 1.73 Å and 1 Te at 2.47 Å (Mo–O–Te 158°)", "O3, O8, O11, O14, O15 and O21": "1 Mo at 1.96 to 2.15 Å and 1 Te at 1.85 to 1.99 Å (Mo–O–Te 137 to 146°)", "O4": "1 Te at 1.88 Å, 2 Ag at 2.24 and 2.50 Å and 1 Mg at 2.41 Å", "O5 and O20": "1 Te at 1.95 to 1.96 Å, 1 Mo at 2.00 to 2.03 Å (Te–O–Mo 126 to 128°) and 1 Ag at 2.34 to 2.42 Å", "O6 and O18": "2 Te (1 at 1.87 to 1.89 and 1 at 2.35 to 2.48 Å) and 2 Ag at 2.44 to 2.61 Å", "O7 and O24": "2 Te (1 at 1.93 to 1.94 and 1 at 2.41 to 2.43 Å), 1 Mg at 2.06 to 2.18 Å and 1 Ag at 2.61 to 2.75 Å", "O9": "2 Te at 1.99 and 2.01 Å (139° apart) and 1 Ag at 2.49 Å", "O10 and O19": "1 Te at 1.86 to 1.89 Å, 1 Mg at 2.14 to 2.19 Å and 1 Ag at 2.59 to 2.61 Å", "O12": "1 Te at 1.93 Å, 1 Mo at 2.01 Å and 1 Mg at 2.24 Å", "O13": "1 Te at 1.93 Å, 1 Mo at 2.04 Å (Te–O–Mo 122°) and 2 Ag at 2.37 and 2.88 Å", "O16": "1 Te at 1.84 Å and 2 Ag at 2.33 and 2.48 Å", "O22": "1 Te at 1.88 Å and 3 Ag (1 at 2.21, 1 at 2.63 and 1 at 2.93 Å)", "O23": "1 Mo at 1.71 Å"}, "shortest_distances_of_other_pairs_Å": {"Ag–Mg": 3.02, "Ag–Te": 3.14, "Ag–Mo": 3.69, "Mg–Mo": 3.8}, "lowest_mixture_of_other_formulas": [{"formula": "Ag2MoTe4O12", "space_group": "C2/c", "share_of_atoms": 0.487, "formation_energy_eV_per_atom": -1.191, "structure_is_from": "the Materials Project"}, {"formula": "TeO2", "space_group": "P4_32_12", "share_of_atoms": 0.308, "formation_energy_eV_per_atom": -1.155, "structure_is_from": "the Materials Project"}, {"formula": "MgMoO4", "space_group": "C2/m", "share_of_atoms": 0.154, "formation_energy_eV_per_atom": -2.399, "structure_is_from": "the Materials Project"}, {"formula": "Ag", "share_of_atoms": 0.051}], "energy_above_that_mixture_meV_per_atom": 60, "lower_form_from_a_second_start": {"space_group": "P1", "cell": {"a": 5.66, "b": 9.325, "c": 11.852, "alpha": 101.75, "beta": 92.38, "gamma": 109.18}, "sites": [["Ag", "1a", 0, 0, 0], ["Ag", "1a", -0.1216, 0.8429, 0.5072], ["Ag", "1a", 0.3779, 0.8306, -0.0171], ["Ag", "1a", 0.4645, 0.9222, 0.224], ["Mg", "1a", 0.4327, 0.0007, 0.5063], ["Mo", "1a", 0.2687, 0.3986, -0.0358], ["Mo", "1a", 0.5856, 0.4186, 0.498], ["Te", "1a", -0.0169, 0.2482, 0.6396], ["Te", "1a", 0.1188, 0.1018, 0.3184], ["Te", "1a", 0.2621, 0.6003, 0.332], ["Te", "1a", 0.4034, 0.0842, 0.7904], ["Te", "1a", 0.3951, 0.7163, 0.6612], ["Te", "1a", 0.7187, 0.2566, 0.1278], ["Te", "1a", 0.7671, 0.6871, 0.1451], ["Te", "1a", 0.7892, 0.6034, 0.8258], ["O", "1a", -0.0909, 0.7124, -0.0159], ["O", "1a", 0.0518, 0.3605, 0.0915], ["O", "1a", 0.0769, 0.456, 0.8815], ["O", "1a", 0.1575, 0.919, 0.3529], ["O", "1a", 0.1861, 0.1777, 0.8901], ["O", "1a", 0.2086, 0.8874, 0.8093], ["O", "1a", 0.2412, 0.0724, 0.6407], ["O", "1a", 0.2599, 0.3883, 0.5939], ["O", "1a", 0.3051, 0.1099, 0.1913], ["O", "1a", 0.3219, 0.7471, 0.4754], ["O", "1a", 0.3222, 0.4349, 0.3772], ["O", "1a", 0.4193, 0.1949, 0.4351], ["O", "1a", 0.4403, 0.6288, 0.0661], ["O", "1a", 0.568, 0.3899, 0.0796], ["O", "1a", 0.5423, 0.4293, 0.8545], ["O", "1a", 0.6223, 0.0919, -0.0016], ["O", "1a", 0.6004, 0.6991, 0.3009], ["O", "1a", 0.559, 0.7183, 0.8162], ["O", "1a", 0.5806, 0.9254, 0.6658], ["O", "1a", 0.6521, 0.6414, 0.5968], ["O", "1a", 0.7692, 0.3748, 0.6261], ["O", "1a", 0.817, 0.9032, 0.1666], ["O", "1a", 0.8267, 0.4733, 0.4159], ["O", "1a", 0.8187, 0.0972, 0.5029]]}}, "structure": {"cell": {"a": 5.593, "b": 9.311, "c": 11.802, "alpha": 102.3, "beta": 91.32, "gamma": 107.86}, "sites": [["Ag", "1a", 0, 0, 0], ["Ag", "1a", -0.035, 0.8591, 0.5484], ["Ag", "1a", 0.4496, 0.8612, 0.0236], ["Ag", "1a", 0.5051, 0.93, 0.2659], ["Mg", "1a", 0.5237, 0.0215, 0.5525], ["Mo", "1a", 0.3335, 0.4331, 0.0196], ["Mo", "1a", 0.6649, 0.4451, 0.5454], ["Te", "1a", 0.0693, 0.2704, 0.6857], ["Te", "1a", 0.1833, 0.1419, 0.375], ["Te", "1a", 0.3279, 0.6238, 0.3762], ["Te", "1a", 0.4877, 0.1258, 0.8365], ["Te", "1a", 0.4985, 0.7548, 0.7224], ["Te", "1a", 0.7065, 0.2663, 0.1892], ["Te", "1a", 0.8446, 0.721, 0.1839], ["Te", "1a", 0.9117, 0.6001, 0.8726], ["O", "1a", 0.0077, 0.7324, 0.0289], ["O", "1a", 0.1043, 0.4001, 0.1154], ["O", "1a", 0.1375, 0.4812, 0.9012], ["O", "1a", 0.2117, 0.95, 0.3892], ["O", "1a", 0.2518, 0.2126, 0.9231], ["O", "1a", 0.3031, 0.9263, 0.8502], ["O", "1a", 0.3352, 0.1092, 0.6841], ["O", "1a", 0.3385, 0.4143, 0.6412], ["O", "1a", 0.3733, 0.1508, 0.2328], ["O", "1a", 0.3628, 0.7743, 0.5134], ["O", "1a", 0.4097, 0.4635, 0.4229], ["O", "1a", 0.4903, 0.2173, 0.4783], ["O", "1a", 0.5181, 0.6589, 0.0984], ["O", "1a", 0.5988, 0.4158, 0.1406], ["O", "1a", 0.63, 0.4583, 0.9118], ["O", "1a", 0.6702, 0.1245, 0.0497], ["O", "1a", 0.6612, 0.729, 0.3414], ["O", "1a", 0.6749, 0.7676, 0.8651], ["O", "1a", 0.6751, 0.9529, 0.6976], ["O", "1a", 0.7335, 0.664, 0.6364], ["O", "1a", 0.8395, 0.3941, 0.6731], ["O", "1a", 0.8726, 0.9313, 0.2], ["O", "1a", 0.9051, 0.4787, 0.4569], ["O", "1a", 0.9245, 0.1282, 0.5377]], "relaxed_in": "r²SCAN+U (U = 2.7 eV on Mo)", "before_relaxation": {"source": "a calculated one from the Materials Project", "space_group": "P1", "cell": {"a": 5.862, "b": 9.092, "c": 12.231, "alpha": 103.38, "beta": 90.72, "gamma": 107.69}, "sites": [["Ag", "1a", 0, 0, 0], ["Ag", "1a", 0.0479, 0.8531, 0.5647], ["Ag", "1a", 0.4653, 0.861, 0.0344], ["Ag", "1a", 0.6528, 0.9991, 0.3397], ["Mg", "1a", 0.6148, 0.0516, 0.5917], ["Mo", "1a", 0.3626, 0.4398, 0.0371], ["Mo", "1a", 0.7028, 0.4294, 0.5516], ["Te", "1a", 0.1335, 0.2606, 0.6923], ["Te", "1a", 0.2205, 0.1198, 0.3753], ["Te", "1a", 0.3849, 0.6362, 0.3942], ["Te", "1a", 0.5203, 0.1277, 0.8586], ["Te", "1a", 0.5625, 0.7562, 0.7306], ["Te", "1a", 0.7264, 0.2675, 0.1961], ["Te", "1a", 0.8658, 0.7321, 0.1918], ["Te", "1a", 0.9335, 0.5934, 0.8886], ["O", "1a", 0.0263, 0.7441, 0.0366], ["O", "1a", 0.1382, 0.4103, 0.1318], ["O", "1a", 0.1724, 0.4853, 0.9196], ["O", "1a", 0.2147, 0.909, 0.3612], ["O", "1a", 0.2775, 0.2071, 0.94], ["O", "1a", 0.3507, 0.9126, 0.8568], ["O", "1a", 0.3782, 0.1125, 0.7057], ["O", "1a", 0.386, 0.4099, 0.644], ["O", "1a", 0.4134, 0.1434, 0.2394], ["O", "1a", 0.4323, 0.7972, 0.531], ["O", "1a", 0.4692, 0.4711, 0.437], ["O", "1a", 0.5213, 0.1835, 0.4798], ["O", "1a", 0.5483, 0.6732, 0.1092], ["O", "1a", 0.6167, 0.4254, 0.1576], ["O", "1a", 0.6587, 0.4511, 0.9306], ["O", "1a", 0.689, 0.1303, 0.0524], ["O", "1a", 0.6936, 0.7434, 0.3483], ["O", "1a", 0.7201, 0.761, 0.8703], ["O", "1a", 0.7389, 0.9671, 0.7197], ["O", "1a", 0.794, 0.6591, 0.6443], ["O", "1a", 0.8506, 0.3451, 0.6659], ["O", "1a", 0.9028, 0.9528, 0.2077], ["O", "1a", 0.9306, 0.4501, 0.46], ["O", "1a", 0.9994, 0.1047, 0.5484]]}}, "notes_on_the_results": {"notes": ["A second start reached a lower form with another magnetic state, so the kind of order isn't decided.", "The crystal's relaxation moved far from the starting structure.", "Through its 5 to 7 O, each Ag shares faces with 0 to 1 Ag, 0 to 1 Mg and 0 to 1 Te, edges with 0 to 2 Ag, 0 to 1 Mg and 1 to 3 Te, and corners with 0 to 3 Ag, 0 to 1 Mg, 1 Mo and 2 to 5 Te. Through its 6 O, Mg shares a face with 1 Ag, edges with 1 Ag and 1 Te, and corners with 1 Ag, 1 Mo and 6 Te. Through its 6 O, Mo1 shares corners with 3 Ag and 6 Te. Through its 6 O, Mo2 shares corners with 1 Ag, 1 Mg and 5 Te. Through its 3 to 4 O, each Te shares a face with 0 to 1 Ag, edges with 0 to 2 Ag and 0 to 1 Mg, and corners with 0 to 3 Ag, 0 to 2 Mg, 1 to 2 Mo and 1 to 2 Te (Te–O–Te 104 to 139°).", "Started from a learned potential's guess instead, DFT relaxes the crystal into another form, with space group P1 and 14.73 Å³ per atom, which is 9 meV per atom lower, and which the energy above the hull doesn't count. That form is ferromagnetic, with moments of up to 0.44 μB within atomic spheres.", "Neighbours in that form: Ag1 has 6 O at 2.32 to 2.77 Å and 1 Ag at 3.04 Å [2 more O at 3.23 to 3.28 Å]. Ag2 has 8 O at 2.38 to 2.96 Å [1 more O at 3.31 Å]. Ag3 has 5 O at 2.34 to 2.52 Å and 2 Ag at 2.78 and 3.04 Å. Ag4 has 5 O (3 at 2.18 to 2.36 and 2 at 2.74 to 2.94 Å) and 1 Ag at 2.78 Å [1 more O at 3.27 Å]. Mg has 6 O at 2.08 to 2.36 Å. Mo1 and Mo2 have 6 O (1 at 1.71 and 5 at 1.95 to 2.18 Å) [MoO₆ octahedron, uneven bonds, angles 74 to 105°]. Te1, Te3, Te6 and Te8 have 3 O at 1.85 to 1.97 Å [TeO₃ trigonal pyramid]. Te2, Te4 and Te5 have 4 O (3 at 1.87 to 2.02 and 1 at 2.32 to 2.43 Å). Te7 has 4 O at 1.89 to 2.13 Å. O1 and O17 have 2 Te at 1.92 to 2.13 Å (131 to 134° apart) and 2 Ag at 2.52 to 2.74 Å. O2, O8, O11, O14, O15 and O21 have 1 Te at 1.86 to 1.97 Å and 1 Mo at 1.99 to 2.18 Å (Te–O–Mo 134 to 147°). O3 and O23 have 1 Mo at 1.71 Å. O4 has 1 Te at 1.91 Å, 1 Mg at 2.18 Å and 2 Ag at 2.36 and 2.53 Å. O5 and O20 have 1 Mo at 1.96 to 2.07 Å, 1 Te at 1.93 to 2.02 Å (Mo–O–Te 125 to 126°) and 1 Ag at 2.32 to 2.38 Å. O6 and O9 have 1 Te at 1.87 Å and 2 Ag (1 at 2.30 to 2.46 and 1 at 2.60 to 2.77 Å). O7 and O24 have 1 Te at 1.89 to 1.93 Å, 1 Mg at 2.08 Å and 1 Ag at 2.51 to 2.60 Å. O10 has 2 Te at 1.89 and 2.32 Å, 1 Mg at 2.19 Å and 2 Ag at 2.94 and 2.96 Å. O12 has 1 Mo at 1.95 Å, 1 Te at 1.98 Å and 1 Mg at 2.17 Å. O13 has 1 Te at 1.89 Å, 1 Mo at 2.12 Å (Te–O–Mo 119°) and 2 Ag at 2.41 and 2.94 Å. O16 has 1 Te at 1.85 Å and 2 Ag at 2.34 and 2.55 Å. O18 has 2 Te at 1.95 and 2.02 Å (121° apart) and 1 Ag at 2.47 Å. O19 has 2 Te at 1.87 and 2.36 Å, 1 Mg at 2.36 Å and 1 Ag at 2.74 Å. O22 has 2 Te at 1.90 and 2.43 Å and 2 Ag at 2.18 and 2.46 Å. The shortest Ag–Mg distance is 3.00 Å, Ag–Te 3.08 Å, Ag–Mo 3.65 Å and Mg–Mo 3.73 Å.", "The other values and the later notes are of the crystal, and not of that form.", "The formation energy is relative to fcc Ag, hcp Mg, Mo's fitted energy, trigonal Te and O₂'s fitted energy.", "Another structure of this formula, one from the Materials Project in space group P1 too, lies 1 meV per atom above the crystal, which counts as a tie, and its volume is about 3% larger.", "Its opposed Mo moments are equal, as in an antiferromagnet, and it counts as ferrimagnetic only because no symmetry relates their sites.", "Occupations of the d shells' natural orbitals, out of 1 for each spin, with U = 2.7 eV on Mo: Mo1, majority 0.96, 0.41, 0.36, 0.35, 0.34 and minority 0.38, 0.34, 0.30 × 2, 0.19; Mo2, majority 0.97, 0.41, 0.36 × 2, 0.34 and minority 0.38, 0.34, 0.31, 0.30, 0.18.", "The electrons with a U may settle in several states, and this is the lowest that a search found in this cell.", "The band gap is direct, at the zone-boundary point k = (0, 0.5, 0). Both edges of the gap belong to the spin of the positive moments. The valence bands are as high at a point near k = (0.01, −0.37, 0.16), to within 0.01 eV. Here k is in the reciprocal axes of the conventional cell."]}, "run_times": {"relaxation_and_ground_state": ["The learned potential PET-MAD, first guess at the structure, which DFT may not use (39 atoms): 32 s on 4 vCPUs (AMD EPYC).", "Our DFT code, r²SCAN+U single point, 57 runs (spin-polarised): from 16 s (39 atoms, 12 k-points, light settings) to 5.5 min (78 atoms, 48 k-points) on 16 vCPUs, summing to 56 min.", "Our DFT code, r²SCAN+U single point, 2 runs (39 atoms, 12 k-points, light settings): 33 s each on 4 vCPUs (Intel Xeon).", "Our DFT code, r²SCAN+U search for the lowest filling of the orbitals (39 atoms, 6 k-points, spin-polarised, light settings): 6.9 min on 4 vCPUs (AMD EPYC).", "Our DFT code, r²SCAN+U search for the lowest filling of the orbitals, 3 runs (39 atoms, 6 k-points, spin-polarised, light settings): 19 to 83 s each on 16 vCPUs (AMD EPYC), summing to 2.1 min.", "Our DFT code, r²SCAN+U relaxation, 3 runs (39 atoms, spin-polarised): from 92 s (12 k-points, 14 steps) to 2.7 min (20 k-points, 9 steps) on 16 vCPUs, summing to 6.8 min.", "Our DFT code, r²SCAN+U single point with band energies, 3 runs (39 atoms, spin-polarised): from 38 s (12 k-points, bands at 20 k-points) to 4.0 min (80 k-points, bands at 111 k-points) on 16 vCPUs (AMD EPYC), summing to 7.5 min.", "Our DFT code, r²SCAN+U+SOC single point with band energies (39 atoms, 12 k-points, bands at 20 k-points): 85 s on 16 vCPUs (AMD EPYC).", "Together these used 20 vCPU-hours."]}}